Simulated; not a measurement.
{"material": "amorphous Hf₇₂Mg₂₁Si₇ oxide", "family": "amorphous high-κ oxides", "design": {"base": "Hf", "second": "Si", "second_percent": 7, "third": "Mg", "third_percent": 21, "fourth": null, "fourth_percent": 0, "nitrogen": 0}, "nominal_atomic_percent": {"Hf": 25.81, "Mg": 7.53, "O": 64.16, "Si": 2.51}, "method": "One cell of this glass, which learned potentials quenched from the melt and DFT then relaxed. One cell's values scatter about the glass's. Springs kept the hot anions from pairing. So fast a quench leaves more disorder than a real glass has, and the composition may really crystallise or unmix. VASP then calculated the cells in r²SCAN+rVV10 at one k-point, without spin. A cell counts as relaxed if no force is over 0.15 eV/Å. A learned potential proposes how the ions follow a strain or a field, and directions in which it slides are pinned. That can leave one cell's modulus a fifth too high. The moduli are Voigt's averages, an upper bound. Neighbours are counted within 1.32 times the cation's usual distance to its three nearest anions, and their means are over the cations. The mean bond length averages each kind of bond's median. The formation energy is from the elements' crystals and molecules, whose runs had their own cutoff and k-meshes, with no correction. The electrons' responses are plain r²SCAN's. The spectrum is of independent electrons on a finer mesh, with the empty bands raised by HSE06's shift. Tauc's line is fitted where α is 30,000 to 200,000 per cm, and no gap is given where it ends well below the cells' lowest transitions. The index is at 633 nm, from ε∞ in a finite field, with that spectrum's dispersion.", "check_against_measurements": {"summary": "Against measurements on dense films and bulk glasses of oxides and oxynitrides, this method's mean error, and its root-mean-square error in a change, were: density 1% low and 5% (45 cases); Young's modulus 18% low and 21% (29 cases); index 1% high and 3% (34 cases); dielectric constant κ 3% low and 37% (76 cases); Tauc gap 13% low and 23% (31 cases, and 1 with no value). Over amorphous materials of all sorts, they were 1% high and 2% for 50 bond lengths, and 1% high and 13% for 53 coordination numbers. No formation energy or thermal conductivity was compared.", "properties": {"density": {"bar": "met", "least_change_taken_as_resolved": "12%"}, "Young's modulus": {"bar": "missed, with an error in a change of 21% (23% among films), against a bar of 11% and 64% for predicting no change", "least_change_taken_as_resolved": "26%"}, "refractive index": {"bar": "missed, with an error in a change of 4.1% among films, against a bar of 3.5% and 19% for predicting no change", "least_change_taken_as_resolved": "7%"}, "dielectric constant κ": {"bar": "missed, with an error in a change of 37% (45% among films), against a bar of 15% and 90% for predicting no change", "least_change_taken_as_resolved": "57%"}, "Tauc gap": {"bar": "missed, with an error in a change of 23%, against a bar of 9% and 39% for predicting no change", "least_change_taken_as_resolved": "26%"}, "mean bond length": {"bar": "missed, with an error in a change of 2.7% among films, against a bar of 2% and 22% for predicting no change", "least_change_taken_as_resolved": "4%"}, "mean coordination number": {"bar": "missed, with an error in a change of 13% (15% among films), against a bar of 10% and 69% for predicting no change", "least_change_taken_as_resolved": "17%"}}}, "atoms_in_the_cell": {"Hf": 26, "Mg": 8, "O": 64, "Si": 2}, "density_g_per_cm3": 7.982, "youngs_modulus_gpa": 101.572, "mean_coordination": 5.861, "mean_bond_length_angstrom": 2.068, "formation_energy_ev_per_atom": -3.534, "static_dielectric_constant": 18.76, "refractive_index": 1.98, "tauc_gap_ev": 5.664, "bulk_modulus_gpa": 111.684, "shear_modulus_gpa": 37.663, "electronic_dielectric_constant": 3.816, "hse06_gap_between_levels_at_gamma_ev": 5.256, "failures": [], "structure_from_the_learned_potential": {"cubic_cell_side_angstrom": 10.749, "positions_angstrom": {"Hf": [[6.346, 4.187, 10.053], [4.545, 6.813, 10.497], [1.952, 7.724, 6.768], [7.446, 7.732, 4.367], [9.275, 6.526, 7.285], [5.006, 2.811, 4.938], [1.305, 0.611, 1.137], [2.452, 0.673, 4.344], [7.551, 4.691, 2.14], [5.943, 9.65, 10.6], [1.943, 5.089, 4.265], [7.518, 3.499, 7.056], [1.729, 5.206, 9.527], [10.707, 3.399, 1.815], [7.565, 0.524, 5.373], [9.616, 3.823, 9.507], [4.89, 8.97, 5.774], [1.986, 2.765, 6.824], [3.045, 10.122, 8.773], [10.053, 1.202, 7.379], [0.246, 7.69, 3.934], [8.459, 7.631, 10.731], [3.731, 2.409, 9.713], [6.031, 1.512, 2.05], [4.278, 5.319, 7.152], [3.726, 3.685, 1.886]], "Mg": [[8.698, 0.9, 10.393], [8.339, 10.044, 2.485], [5.06, 6.481, 2.816], [2.125, 8.164, 0.928], [7.729, 9.188, 7.738], [6.114, 0.923, 8.185], [4.226, 9.321, 2.738], [9.804, 4.011, 4.895]], "O": [[3.712, 5.203, 3.176], [5.313, 7.911, 4.1], [5.195, 2.703, 0.534], [10.364, 10.33, 1.953], [9.114, 3.713, 2.996], [0.278, 4.484, 0.145], [5.834, 3.543, 2.883], [3.664, 2.152, 3.337], [8.891, 2.322, 5.993], [4.311, 7.198, 6.608], [6.388, 7.664, 10.19], [0.946, 1.107, 6.176], [3.261, 4.43, 0.003], [9.121, 8.254, 3.459], [2.129, 7.083, 4.893], [7.726, 0.962, 1.387], [7.874, 4.755, 8.71], [10.416, 1.946, 0.487], [6.955, 6.041, 3.414], [4.655, 0.477, 9.492], [4.14, 7.753, 1.516], [4.221, 8.752, 9.715], [7.037, 9.692, 4.253], [3.507, 1.706, 5.842], [0.726, 1.524, 3.122], [6.205, 1.382, 4.043], [0.923, 3.702, 5.402], [10.731, 5.691, 4.059], [5.212, 10.514, 1.537], [2.437, 6.866, 10.239], [5.708, 5.384, 0.913], [0.271, 2.937, 8.207], [7.706, 7.604, 6.297], [1.169, 7.495, 2.34], [10.39, 8.343, 10.583], [10.181, 10.728, 9.214], [8.558, 6.014, 1.026], [7.252, 10.49, 9.36], [2.457, 1.287, 8.538], [5.139, 5.541, 8.966], [9.097, 0.514, 3.979], [3.187, 9.444, 6.909], [3.002, 3.821, 8.341], [3.89, 10.107, 4.495], [8.685, 4.92, 6.198], [2.615, 2.032, 0.645], [1.178, 8.944, 8.32], [8.835, 10.491, 6.766], [8.017, 3.58, 0.298], [10.71, 7.492, 6.314], [6.35, 1.9, 6.422], [6.161, 10.084, 6.828], [5.847, 4.37, 6.161], [3.334, 4.229, 5.673], [7.616, 9.067, 1.022], [2.261, 6.036, 7.682], [2.507, 10.418, 2.364], [8.552, 2.197, 8.631], [1.698, 3.955, 2.53], [8.653, 7.777, 8.708], [10.471, 5.516, 8.667], [1.66, 9.904, 10.484], [0.757, 9.932, 4.358], [5.661, 2.867, 8.734]], "Si": [[10.552, 0.157, 3.467], [0.272, 9.399, 9.587]]}}, "structure_relaxed_by_dft": {"cubic_cell_side_angstrom": 10.716, "positions_angstrom": {"Hf": [[6.328, 4.193, 10.035], [4.503, 6.785, 10.447], [1.991, 7.722, 6.733], [7.419, 7.685, 4.371], [9.265, 6.517, 7.271], [5.008, 2.827, 4.921], [1.267, 0.623, 1.072], [2.442, 0.693, 4.293], [7.539, 4.618, 2.147], [5.926, 9.601, 10.602], [1.959, 5.113, 4.255], [7.505, 3.504, 7.056], [1.718, 5.174, 9.448], [10.708, 3.398, 1.83], [7.533, 0.532, 5.398], [9.605, 3.791, 9.517], [4.912, 8.972, 5.718], [1.992, 2.758, 6.792], [3.053, 10.09, 8.744], [10.028, 1.199, 7.366], [0.236, 7.689, 3.947], [8.443, 7.591, 10.712], [3.721, 2.403, 9.687], [5.926, 1.469, 2.076], [4.279, 5.317, 7.117], [3.726, 3.721, 1.869]], "Mg": [[8.649, 0.91, 10.382], [8.276, 10.01, 2.498], [5.088, 6.457, 2.759], [1.98, 8.074, 0.854], [7.698, 9.159, 7.74], [6.113, 0.925, 8.198], [4.101, 9.235, 2.714], [9.788, 4.008, 4.892]], "O": [[3.752, 5.194, 3.206], [5.301, 7.864, 4.06], [5.162, 2.687, 0.555], [10.297, 10.33, 1.91], [9.117, 3.699, 3.004], [0.32, 4.471, 0.148], [5.853, 3.519, 2.899], [3.698, 2.136, 3.273], [8.868, 2.31, 5.989], [4.307, 7.201, 6.574], [6.385, 7.612, 10.161], [0.94, 1.106, 6.15], [3.281, 4.461, 10.694], [9.078, 8.258, 3.464], [2.145, 7.107, 4.857], [7.618, 0.917, 1.38], [7.867, 4.745, 8.708], [10.343, 1.982, 0.454], [6.979, 6.017, 3.379], [4.647, 0.482, 9.502], [4.08, 7.692, 1.489], [4.235, 8.719, 9.661], [6.956, 9.639, 4.329], [3.501, 1.706, 5.79], [0.691, 1.561, 3.077], [6.174, 1.358, 4.059], [0.935, 3.69, 5.373], [10.699, 5.683, 4.074], [5.145, 10.423, 1.564], [2.413, 6.856, 10.126], [5.663, 5.349, 0.937], [0.289, 2.93, 8.193], [7.673, 7.57, 6.309], [1.188, 7.422, 2.367], [10.409, 8.29, 10.582], [10.156, 10.697, 9.217], [8.529, 5.938, 0.979], [7.245, 10.438, 9.361], [2.465, 1.288, 8.501], [5.143, 5.536, 8.92], [9.03, 0.507, 3.962], [3.212, 9.436, 6.886], [3.021, 3.807, 8.296], [3.837, 10.052, 4.462], [8.665, 4.915, 6.185], [2.552, 2.083, 0.627], [1.176, 8.914, 8.271], [8.821, 10.446, 6.766], [7.976, 3.527, 0.308], [10.694, 7.474, 6.276], [6.329, 1.914, 6.429], [6.141, 10.086, 6.842], [5.851, 4.376, 6.138], [3.341, 4.216, 5.646], [7.574, 8.988, 1.069], [2.263, 6.001, 7.604], [2.463, 10.44, 2.333], [8.527, 2.185, 8.615], [1.728, 3.979, 2.533], [8.685, 7.783, 8.7], [10.448, 5.491, 8.642], [1.675, 9.863, 10.431], [0.739, 9.924, 4.313], [5.654, 2.865, 8.722]], "Si": [[10.491, 0.184, 3.431], [0.274, 9.351, 9.545]]}}, "run_times": ["melt and quench on the learned potential PET-MAD-S 1.6 (with VASP's single points, to correct its pressure), 6 runs (98 to 101 atoms): 5,892 to 6,505 s each on 4 vCPUs (AMD EPYC).", "r²SCAN+rVV10 relaxation in VASP, 6 runs (98 to 101 atoms): 331 to 961 s each on 16 vCPUs (AMD EPYC).", "r²SCAN response to a field in VASP, 4 runs (98 to 101 atoms): 1,360 to 1,812 s each on 16 vCPUs (AMD EPYC).", "r²SCAN+rVV10 force constants in VASP, 4 runs (98 to 101 atoms): 451 to 840 s each on 16 vCPUs (AMD EPYC, Intel Xeon).", "r²SCAN+rVV10 elastic constants in VASP, 6 runs (98 to 101 atoms): 1,004 to 1,441 s each on 16 vCPUs (AMD EPYC).", "HSE06 levels in VASP, 4 runs (98 to 101 atoms): 209 to 317 s each on 16 vCPUs (AMD EPYC, Intel Xeon).", "r²SCAN optical spectrum in VASP, 4 runs (98 to 101 atoms): 598 to 924 s each on 16 vCPUs (AMD EPYC, Intel Xeon)."]}